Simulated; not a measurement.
{"formula": "MgHg2Te3", "space_group": "Cc", "property": "lattice thermal conductivity", "of": {"temperature_K": 300}, "method": {"name": "the phonons' Boltzmann equation with three-phonon, four-phonon and isotope scattering, and wave-like tunnelling between branches, on forces from r²SCAN+rVV10", "program": "The DFT code, phono3py 4.13 and FourPhonon 1.3, with our own scripts for the force constants", "known_error": "In our test of r²SCAN near 300 K on 7 crystals with such strongly damped phonons, it was typically a factor of 1.4 from the measured value, and mostly too low."}, "notes": ["Mg and Hg are ordered here on sites with like surroundings, over which a real sample may mix them at random. The conductivity is the ordered model's. Scattering by disorder is left out, so the disordered alloy's may be several times lower, above all where it mixes unlike masses.", "The conductivity is a mean over directions, for the perfect lattice as it is at 0 K, whether or not that survives to this temperature.", "The force constants were fitted to the forces in 142 randomly displaced supercells, with Born charges found by perturbation theory with r²SCAN.", "The strongest bonds set the cubic forces' share, which says little of a loosely held atom.", "The carriers' medians are weighted by the heat that each mode carries, and that of the free path needn't be the product of the other two. These medians follow whichever modes still carry the heat, so more scattering can raise them.", "Branches are counted from the lowest at each wavevector.", "The phonons' mesh has 810 wavevectors, and a listed mode's share of the heat is that of all its equivalent wavevectors together. The modes nearest Γ also stand for the longer waves that the mesh misses, so their shares, and those of the lowest frequencies, depend on the mesh. The four-phonon rates are sampled at random, so the lifetime and share of a mode that is scattered mostly that way can be far off.", "Tunnelling between branches is in the conductivity, and is left out of the shares of the heat and of the medians.", "This cell is nearly made up of copies of a smaller one, whose branches it folds together, so tunnelling's share isn't settled. In our test, on structures that a learned potential relaxed and with its forces, practically pure MgO, Si and AlN in cells of 16 to 64 atoms got 11 to 25% less conductivity than in their own cells, and up to 22% of it counted as tunnelling, against under 1%.", "An element's sites are numbered in the order in which the structure lists them.", "Wavevectors q are in the reciprocal axes of the conventional cell. After ≡ comes the shortest equivalent one.", "The values leave out spin–orbit coupling.", "The remaining notes are on the crystal's structure and ground state.", "The ground state's two gaps alone don't show whether spin–orbit coupling has inverted the bands.", "Without spin–orbit coupling, a narrow gap in r²SCAN+rVV10 of a compound of Sb, Te, Hg or Tl can be too wide as well as too narrow.", "With spin–orbit coupling a gap in r²SCAN+rVV10 is usually too narrow, unless the bands are inverted, so it needn't be nearer the real one than the gap without."], "caution": "Some of these results are doubtful; see the notes after them.", "values": {"conductivity_W_per_m_K": 0.43, "conductivity_by_axis_W_per_m_K": {"a": 0.42, "b": 0.4, "c": 0.5}, "principal_conductivities_W_per_m_K": [0.4, 0.41, 0.5], "isotopically_pure_conductivity_W_per_m_K": 0.44, "conductivity_in_100_nm_grains_W_per_m_K": 0.34, "conductivity_by_axis_within_one_100_nm_grain_W_per_m_K": {"a": 0.33, "b": 0.31, "c": 0.38}, "frequency_below_which_heat_is_carried_in_100_nm_grains_cm-1": {"50%": 21, "90%": 68}, "percent_of_heat_by_the_lowest_three_branches_in_100_nm_grains": 48, "lattice_thermal_diffusivity_mm2_per_s": 0.37, "isochoric_heat_capacity_MJ_per_m3_K": 1.17, "heat_carriers": {"median_free_path_nm": 19, "median_speed_km_per_s": 1.2, "median_lifetime_ps": 14, "percent_of_heat_capacity_that_carries_half_the_heat": 0.39}, "frequency_below_which_heat_is_carried_cm-1": {"50%": 14, "90%": 65}, "percent_of_heat_by_frequency_cm-1": {"0 to 10": 34, "10 to 20": 29, "20 to 30": 7, "30 to 40": 6, "40 to 50": 5, "50 to 60": 5, "60 to 70": 9, "70 to 80": 3, "over 80": 3}, "percent_of_heat_by_branch": {"1": 30, "2": 27, "3": 4, "4": 2, "5": 1, "6": 2, "7 to 36": 33}, "modes_that_carry_the_most_heat": [{"branch": 1, "at": "q = (0, 1/5, 1/9)", "equivalent_wavevectors": 4, "frequency_cm-1": 8, "speed_km_per_s": 1.4, "lifetime_ps": 86, "percent_of_heat": 4.0}, {"branch": 2, "at": "q = (0, 1/5, 0)", "equivalent_wavevectors": 2, "frequency_cm-1": 9, "speed_km_per_s": 1.7, "lifetime_ps": 95, "percent_of_heat": 4.0}, {"branch": 1, "at": "q = (1/9, 1/5, 0)", "equivalent_wavevectors": 4, "frequency_cm-1": 8, "speed_km_per_s": 1.5, "lifetime_ps": 73, "percent_of_heat": 3.7}, {"branch": 2, "at": "q = (0, 0, 1/9)", "equivalent_wavevectors": 2, "frequency_cm-1": 6, "speed_km_per_s": 1.2, "lifetime_ps": 170, "percent_of_heat": 3.4}, {"branch": 2, "at": "q = (0, 1/5, 1/9)", "equivalent_wavevectors": 4, "frequency_cm-1": 11, "speed_km_per_s": 1.6, "lifetime_ps": 51, "percent_of_heat": 3.1}, {"branch": 2, "at": "q = (1/9, 0, −1/9)", "equivalent_wavevectors": 2, "frequency_cm-1": 9, "speed_km_per_s": 1.4, "lifetime_ps": 100, "percent_of_heat": 2.9}, {"branch": 1, "at": "q = (1/9, 0, 0)", "equivalent_wavevectors": 2, "frequency_cm-1": 6, "speed_km_per_s": 1.1, "lifetime_ps": 150, "percent_of_heat": 2.5}, {"branch": 1, "at": "q = (0, 0, 1/9)", "equivalent_wavevectors": 2, "frequency_cm-1": 6, "speed_km_per_s": 1.1, "lifetime_ps": 140, "percent_of_heat": 2.4}], "heat_capacity_weighted_anharmonic_linewidth_percent_of_frequency": 7.6, "that_linewidth_without_four_phonon_scattering_percent": 4.9, "cubic_forces_at_classical_thermal_displacements_percent_of_harmonic": 27, "four_phonon_percent_of_heat_carrying_phonons_scattering": 36, "tunnelling_percent_of_conductivity": null}, "structure": {"cell": {"a": 7.952, "b": 13.764, "c": 7.976, "beta": 109.63}, "sites": [["Mg", "4a", 0, 0.0832, 0], ["Hg", "4a", 0.0017, 0.4171, 1.0021], ["Hg", "4a", 0.0029, 0.2491, 0.504], ["Te", "4a", 0.3723, 0.0841, 0.1258], ["Te", "4a", 0.3799, 0.252, 0.6274], ["Te", "4a", 0.3798, 0.4196, 0.1303]], "relaxed_in": "r²SCAN+rVV10", "starting_structure": "a calculated one from the Open Quantum Materials Database"}, "ground_state": {"method": "r²SCAN+rVV10", "program": "dft", "energy_above_hull_meV_per_atom": 13, "magnetic_order": "none"}, "notes_on_the_results": {"notes": ["The direction of the lowest principal value lies along b.", "The conductivity would be 70% higher without four-phonon scattering, and unchanged in the relaxation-time approximation.", "Our own correction for the longest sound waves, which phono3py's mesh samples poorly, gives 13% of the conductivity.", "The grains' walls are taken to scatter every phonon. The conductivity in grains includes 0.10 W/(m K) of tunnelling, which was calculated again with the walls' scattering added to the modes' widths. The values by axis within one grain include tunnelling.", "Tunnelling isn't calculated again for the mean values without four-phonon scattering and with one isotope of each element, but is held at 0.10 W/(m K).", "By the fitted force constants, the lowest optical mode at Γ is 17 cm⁻¹, with 72% of its kinetic energy on Hg (37% on Hg1 and 35% on Hg2) and 28% on Te (14% on Te3); and the lowest mode of the waves that double the cell, at the zone-boundary point q = (1, 0, 0) ≡ (0, 1, 0), is 15 cm⁻¹, with 75% of its kinetic energy on Hg (65% on Hg2) and 25% on Te (21% on Te2). Under 40 cm⁻¹ the fit can be off by tens of cm⁻¹, and can hide a weak instability. A mode can be low because its atoms are heavy, so these shares needn't show which atom is held most loosely.", "At 300 K its phonons are strongly damped. Heat then also shifts their frequencies, which is left out, and can change the value by a third or more.", "A separate calculation of its harmonic spectrum, by frozen waves, found no imaginary mode at its own wavevectors."]}, "run_times": {"this_property": ["Drawing of randomly displaced supercells: 2 s on 4 vCPUs (AMD EPYC).", "r²SCAN+rVV10 single point, 89 runs: from 11 s (36 atoms, 4 k-points) to 2.3 min (60 atoms, 4 k-points) on 4 vCPUs, summing to 73 min.", "r²SCAN+rVV10 single point, 51 runs: from 6 s (36 atoms, 4 k-points) to 60 s (60 atoms, 12 k-points) on 16 vCPUs, summing to 14 min.", "r²SCAN+rVV10 single point, 6 runs (48 atoms, 2×2×2 k-mesh): 3 s each on one H100 GPU, summing to 19 s.", "r²SCAN DFPT permittivity and Born charges with their ground state (12 atoms, 96 k-points, further k-points of its own for the field's response): 11 min on 4 vCPUs (Intel Xeon 6975P-C).", "phono3py and FourPhonon, phonon Boltzmann transport with three-phonon scattering and randomly sampled four-phonon processes, after a fit of force constants to given forces (12 atoms, 810 three-phonon q-points): 7.5 min on 16 vCPUs (Intel Xeon).", "Together these used 11 vCPU-hours and 19 s of an H100."]}}